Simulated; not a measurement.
{"formula": "CsBiMgSe3", "space_group": "P2_1/m", "property": "Bader charges", "method": {"name": "r²SCAN+rVV10, with Bader's analysis of the density", "program": "our DFT code", "known_error": "In our tests on over 100 crystals, our DFT code's and VASP's mean charges of an element differed by 0.01 e in the median, and by about 0.3 e at most, in perchlorates, where our DFT code's match a calculation with all the electrons."}, "notes": ["Sites are numbered by element in the order of the structure's list, and are given only where an element's atoms differ by 0.05 e or more.", "A Bader charge is not an oxidation state: in a salt it's usually smaller, and in an alloy it also counts how the atoms share the space.", "Our own script averages the atoms' charges, and gives any maximum of the density on a bond between two like atoms of a non-metal or metalloid to those atoms.", "The values leave out spin–orbit coupling.", "The remaining notes are on the crystal's structure and ground state.", "Without spin–orbit coupling, the gap in r²SCAN+rVV10 of a compound of Pb, Bi or Po can be far wider than the real one, as it is in PbTe and Bi₂Te₃.", "With spin–orbit coupling a gap in r²SCAN+rVV10 is usually too narrow, so it needn't be nearer the real one than the gap without."], "structure": {"cell": {"a": 9.702, "b": 4.304, "c": 10.251, "beta": 109.24}, "sites": [["Cs", "2e", 0.2091, 0.25, 0.2423], ["Bi", "2e", 0.6663, 0.25, 0.1252], ["Mg", "2e", 0.0891, 0.25, 0.6124], ["Se", "2e", 0.1247, 0.25, 0.8707], ["Se", "2e", 0.5339, 0.25, 0.8423], ["Se", "2e", 0.8117, 0.25, 0.4643]], "relaxed_in": "r²SCAN+rVV10", "starting_structure": "a calculated one from the Alexandria database"}, "values": {"mean_charges_e": {"Cs": 0.81, "Bi": 1.15, "Mg": 1.64, "Se": -1.2}, "charges_of_unlike_sites_e": {"Se1": -1.15, "Se2": -0.88, "Se3": -1.56}, "mean_basin_volumes_Å3": {"Cs": 38.6, "Bi": 24.3, "Mg": 6.5, "Se": 40.8}}, "ground_state": {"method": "r²SCAN+rVV10", "program": "our DFT code", "energy_above_hull_meV_per_atom": 24, "magnetic_order": "none"}, "notes_on_the_results": {"notes": ["The basins leave out 5% of the cell, where the density is under 0.001 electrons per bohr³."]}, "run_times": {"this_property": ["Our DFT code, r²SCAN+rVV10 single point with Bader charges (12 atoms, 100 k-points): 15 s on 16 vCPUs (Intel Xeon)."]}}